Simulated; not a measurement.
{"material": "amorphous LaAlO₃", "defect": "O vacancy", "method": "These results are calculated by density functional theory, in the hybrid HSE06 unless a key names another functional. The film is modelled by 6 periodic cells, with no surface, which were chosen from 8 for a low energy and a wide gap. First the learned potential PET-MAD-S 1.6 quenched them from the melt at about 60 K/ps, with springs to keep hot anions from pairing. r²SCAN then aged each by keeping whichever of over 100 local disturbances lowered it, and r²SCAN+rVV10 relaxed it to zero stress. Plain r²SCAN then relaxed its atoms once more. Each site is a random O atom of a cell. The film only relaxes about the defect, and isn't melted or annealed with it. The search can move the defect by a bond or more, and to another place at each charge. Our plane-wave PAW DFT code relaxed each charge at fixed volume and spin, first in r²SCAN (500 eV) from distorted starts and from the neighbouring charges' structures, and then in HSE06 (450 eV) from the best of those, at the k-point (¼, ¼, ¼), with Γ too for the band edges. Spin–orbit coupling and zero-point motion are left out. Charged cells have Kumagai and Oba's correction, and vertical levels that of Gake et al., both in our own code, with the film's dielectric constants from perturbation theory in r²SCAN, at Γ in one to three of its cells.", "known_error": "In our tests, mostly on vacancies, H and main-group guests in oxides and nitrides, a site's thermodynamic level in HSE06 moved by 0.05 eV in VASP at the same structures (root mean square), by 0.2 in a cell four times as large, and by 0.2 with 60% more starts, which moved a mean of six sites by 0.1. Most hardly moved, and a few by 1 eV or more. Those starts moved HSE06's vertical levels by 0.4 eV, and formation energies in both HSE06 and r²SCAN by 0.2, apart from two sites in Si₃N₄. Where we compared them, HSE06's gaps of such cells lay from about 1.5 eV under measured ones (SiO₂ and AlN) to about 1 over (Nb₂O₅), so whether a level near an edge is in a real film's gap isn't settled.", "check_against_measurements": "In HSE06, eleven vertical levels in amorphous oxides were 0.9 eV from measured absorption, photoemission and detrapping energies (root mean square), which misses our bar of 0.6, though an absorption also has the attraction that these leave out. The error in a change was 1.2 eV, against 2.1 for predicting none. HSE06's thermodynamic levels in two silicate glasses failed against redox potentials in melts: under 80% of pairs were in order, and changes were worse than predicting none. A melt compensates each charge and these cells don't, and the errors follow the defect's charge, by about 1 eV for each unit.", "definitions": "A level is the Fermi level at which two relaxed charges are equal in energy, whatever barrier lies between them. A vertical level keeps the atoms of its first charge, and has no attraction between electron and hole. Each method's edges are its own highest filled and lowest empty levels of the same cell with nothing added. They can be tail states, and they and the film's own traps can lie on the miscoordinated atoms that a fast quench leaves. U is the level at which a charge gains an electron less that at which it loses one. It is given only at sites where every carrier is on or beside the defect, so its mean needn't be the difference of the mean levels. A carrier counts as spread if under about half of it lies in a sphere of 15 atoms' volume. So small a cell can't hold a shallow, hydrogen-like state. A state with no unpaired electron is spin-restricted. Each method has its own state of each charge, which is the lowest that it found, except that one with a spread carrier has to be 0.7 eV lower to count, and one with a carrier trapped elsewhere 0.5 eV. Charges that weren't tried can be lower, as the film itself can trap further carriers. A bond is any contact within 0.45 Å of the covalent radii's sum that no third atom bridges at over 80°. Formation energies have the Fermi level at the method's own valence edge, and exchange atoms with O₂ molecules. They leave out what the glass itself gained, where undoing the defect shows a gain. That as first relaxed is of the vacancy where it was made, with no search. An atom's spin or share is that in its Voronoi cell.", "charges_tried": ["+2", "+1", "0", "−1", "−2"], "site": "6 of 6", "place_angstrom": [7.48, 9.91, 1.35], "bonds_of_the_O_that_was_there_in_r2scan": "Al at 1.76, Al at 1.77, La at 2.53 Å", "the_host_cells_atoms_by_number_of_bonds_in_r2scan": {"Al": {"4": 16, "5": 5}, "La": {"6": 9, "7": 7, "8": 5}, "O": {"3": 21, "4": 41, "5": 1}}, "structure_before_relaxing_made_from_the_r2scan_host": {"lattice_angstrom": [[11.279, -0.109, -0.594], [-0.114, 11.239, 0.121], [-0.589, 0.108, 11.997]], "positions_angstrom": {"Al1": [9.94, 8.57, 10.46], "Al2": [1.31, 3.86, 5.98], "Al3": [10.45, 3.43, 3.3], "Al4": [5.85, 9.24, 1.19], "Al5": [0.14, 8.69, 5.21], "Al6": [9.59, 3.07, 6.33], "Al7": [3.1, 6.09, 8.29], "Al8": [7.46, 5.96, 12.18], "Al9": [9.51, 1.26, 1.74], "Al10": [6.97, 2.63, 9.95], "Al11": [7.73, 1.95, 4.01], "Al12": [1.02, 6.56, 10.64], "Al13": [4.09, 8.03, -1.28], "Al14": [3.2, 5.83, 5.51], "Al15": [5.57, 4.39, 4.13], "Al16": [6.9, 6.48, 2.33], "Al17": [8.65, 10.23, 0.07], "Al18": [3.39, 0.26, 1.31], "Al19": [0.38, 6.06, 7.49], "Al20": [2.9, 1.43, 7.67], "Al21": [5.07, 5.32, 10.15], "La22": [3.29, 6.24, 1.86], "La23": [3.0, 9.24, 7.44], "La24": [2.47, 3.36, 10.62], "La25": [6.49, 8.39, 9.4], "La26": [5.67, 3.47, 7.23], "La27": [9.36, 8.52, 7.25], "La28": [5.06, 0.09, 10.19], "La29": [9.08, 5.77, 5.07], "La30": [-0.38, 6.76, 2.0], "La31": [3.41, 9.26, 3.7], "La32": [6.19, -0.03, 6.46], "La33": [8.96, 0.56, 8.91], "La34": [5.91, 2.95, 1.12], "La35": [8.55, 9.72, 3.63], "La36": [10.47, 3.39, 11.4], "La37": [0.28, 0.66, 5.88], "La38": [0.44, 10.24, 2.09], "La39": [1.14, 11.13, 10.22], "La40": [2.35, 2.95, 2.93], "La41": [5.87, 7.34, 5.69], "La42": [8.49, 5.42, 9.06], "O43": [10.05, 6.24, 7.57], "O44": [7.8, 10.11, 7.71], "O45": [4.28, 4.52, 11.52], "O46": [10.02, 9.05, 0.05], "O47": [1.57, 4.68, 1.62], "O48": [5.45, 8.87, -0.49], "O49": [0.56, 2.77, 4.67], "O50": [4.42, 1.54, 6.82], "O51": [6.34, 4.17, 9.41], "O52": [10.55, 2.68, 1.72], "O53": [10.29, 0.15, 2.89], "O54": [5.69, 7.78, 2.22], "O55": [6.78, 5.72, 3.92], "O56": [6.08, 1.93, 11.24], "O57": [4.24, 6.98, 9.54], "O58": [7.68, 0.33, 4.65], "O59": [6.68, 1.51, 8.58], "O60": [2.32, 4.55, 4.65], "O61": [10.34, 9.75, 5.46], "O62": [2.46, 0.36, 2.83], "O63": [4.8, 9.48, 5.58], "O64": [2.11, 10.65, 0.44], "O65": [2.74, 9.44, 9.84], "O66": [7.03, 6.85, 7.61], "O67": [8.15, 7.94, 5.11], "O68": [3.2, 1.43, 9.42], "O69": [1.76, 11.21, 7.68], "O70": [3.74, 1.91, 0.81], "O71": [6.9, 5.05, 1.28], "O72": [7.93, 1.84, 2.27], "O73": [5.0, 10.03, 8.38], "O74": [-0.17, 7.5, 11.46], "O75": [1.76, 8.05, 2.31], "O76": [3.71, 7.02, 6.89], "O77": [9.73, 0.44, 0.22], "O78": [6.35, 2.88, 4.53], "O79": [10.95, 4.28, 6.1], "O80": [9.6, 5.23, -0.3], "O81": [10.29, 5.15, 3.21], "O82": [9.19, 2.9, 4.52], "O83": [4.47, 4.18, 2.79], "O84": [6.51, 6.32, 10.75], "O85": [10.36, 9.87, 9.31], "O86": [1.48, 6.78, 8.87], "O87": [7.29, 10.44, 10.52], "O88": [0.49, 1.96, 10.84], "O89": [10.61, 8.47, 3.05], "O90": [1.66, 9.57, 5.23], "O91": [8.7, 2.83, 9.94], "O92": [10.01, 1.5, 6.92], "O93": [2.48, 7.03, 11.57], "O94": [4.65, 10.42, 1.75], "O95": [8.7, 7.77, 9.56], "O96": [3.88, 4.6, 8.82], "O97": [0.07, 7.25, 6.17], "O98": [4.83, 4.97, 5.63], "O99": [0.63, 4.86, 10.64], "O100": [8.22, 4.0, 6.88], "O101": [8.39, 7.03, 1.53], "O102": [3.68, 6.97, 4.21], "O103": [1.99, 5.31, 6.94], "O104": [1.78, 2.51, 6.96]}}, "gap_in_hse06_ev": 5.2, "gap_in_r2scan_ev": 4.15, "levels": [{"charges": "+2/+1", "above_valence_edge_in_hse06_ev": 2.6, "below_conduction_edge_in_hse06_ev": 2.6, "above_valence_edge_in_r2scan_ev": 1.73}, {"charges": "+1/0", "above_valence_edge_in_hse06_ev": 2.38, "below_conduction_edge_in_hse06_ev": 2.83, "above_valence_edge_in_r2scan_ev": 1.68}, {"charges": "0/−1", "above_valence_edge_in_hse06_ev": 4.73, "below_conduction_edge_in_hse06_ev": 0.47, "above_valence_edge_in_r2scan_ev": 3.94}, {"charges": "−1/−2", "above_valence_edge_in_hse06_ev": 4.68, "below_conduction_edge_in_hse06_ev": 0.53, "above_valence_edge_in_r2scan_ev": 4.01}, {"charges": "+2/0", "above_valence_edge_in_hse06_ev": 2.49, "below_conduction_edge_in_hse06_ev": 2.71, "above_valence_edge_in_r2scan_ev": 1.71}, {"charges": "0/−2", "above_valence_edge_in_hse06_ev": 4.7, "below_conduction_edge_in_hse06_ev": 0.5, "above_valence_edge_in_r2scan_ev": 3.98}], "vertical_levels": [{"from_charge": "+2", "to_charge": "+1", "above_valence_edge_in_hse06_ev": 4.55, "below_conduction_edge_in_hse06_ev": 0.65}, {"from_charge": "+1", "to_charge": "+2", "above_valence_edge_in_hse06_ev": 0.41, "below_conduction_edge_in_hse06_ev": 4.8}, {"from_charge": "+1", "to_charge": "0", "above_valence_edge_in_hse06_ev": 3.76, "below_conduction_edge_in_hse06_ev": 1.44}, {"from_charge": "0", "to_charge": "+1", "above_valence_edge_in_hse06_ev": 1.0, "below_conduction_edge_in_hse06_ev": 4.2}, {"from_charge": "−1", "to_charge": "0", "above_valence_edge_in_hse06_ev": 3.62, "below_conduction_edge_in_hse06_ev": 1.58}, {"from_charge": "−1", "to_charge": "−2", "above_valence_edge_in_hse06_ev": 5.84, "below_conduction_edge_in_hse06_ev": -0.64, "notes_on_hse06": ["Here it lies within the conduction band."]}, {"from_charge": "−2", "to_charge": "−1", "above_valence_edge_in_hse06_ev": 3.32, "below_conduction_edge_in_hse06_ev": 1.88}], "u_by_charge_in_hse06_ev": {"+1": -0.23, "0": 2.35, "−1": -0.05}, "neutral_formation_energy_as_first_relaxed_in_hse06_ev": 6.43, "neutral_formation_energy_as_first_relaxed_in_r2scan_ev": 6.68, "states_in_hse06": [{"charge": "+2", "unpaired_electrons": 0, "lowest_of_the_charges_tried_at_fermi_levels": "below 2.49 eV", "formation_energy_in_hse06_ev": 1.46, "formation_energy_in_r2scan_ev": 3.26, "correction_included_in_hse06_ev": 0.39, "unpaired_electrons_tried_in_either_method": [0], "starts": {"HSE06": 1, "r²SCAN": 9}, "largest_force_ev_per_angstrom": 0.025, "relaxed_positions_of_atoms_that_moved_over_0.15_angstrom": {"Al4": [5.32, 8.95, 1.08], "Al13": [3.99, 7.96, -1.39], "Al17": [9.33, 10.37, -0.55], "La22": [3.15, 6.15, 1.91], "La27": [9.21, 8.44, 7.21], "La30": [-0.51, 6.87, 2.07], "La31": [3.33, 9.21, 3.82], "La33": [8.96, 0.77, 8.59], "La35": [8.61, 9.83, 3.79], "La40": [2.48, 2.87, 2.97], "O46": [10.04, 8.92, 0.19], "O47": [1.68, 4.41, 1.55], "O48": [5.3, 8.88, -0.6], "O52": [10.36, 2.76, 1.69], "O54": [5.52, 7.58, 2.07], "O58": [7.69, 0.37, 4.81], "O65": [2.51, 9.31, 9.8], "O70": [3.87, 1.83, 0.9], "O71": [7.04, 4.98, 1.28], "O72": [7.89, 1.53, 2.29], "O77": [9.97, 0.44, 0.28], "O85": [10.0, 10.24, 10.02], "O87": [7.2, 10.44, 10.72], "O88": [0.57, 1.98, 10.96], "O92": [10.09, 1.57, 6.78], "O101": [8.25, 7.14, 1.5]}}, {"charge": "+1", "unpaired_electrons": 1, "carriers": "on or beside the defect", "formation_energy_in_hse06_ev": 4.06, "formation_energy_in_r2scan_ev": 5.0, "correction_included_in_hse06_ev": 0.08, "atoms_with_most_spin": [{"atom": "Al17", "spin": 0.32, "from_where_the_vacancy_was_made_angstrom": 1.9, "bonds": "O at 1.70, O at 1.72, O at 1.76 Å"}, {"atom": "Al4", "spin": 0.32, "from_where_the_vacancy_was_made_angstrom": 1.9, "bonds": "O at 1.73, O at 1.73, O at 1.74 Å"}], "unpaired_electrons_tried_in_either_method": [1], "starts": {"HSE06": 1, "r²SCAN": 19}, "largest_force_ev_per_angstrom": 0.039, "relaxed_positions_of_atoms_that_moved_over_0.15_angstrom": {"Al4": [5.69, 9.15, 1.13], "La35": [8.61, 9.78, 3.8]}}, {"charge": "0", "unpaired_electrons": 0, "carriers": "on or beside the defect", "lowest_of_the_charges_tried_at_fermi_levels": "above 2.49 eV and below 4.70 eV", "formation_energy_in_hse06_ev": 6.43, "formation_energy_in_r2scan_ev": 6.68, "shortest_new_or_shortened_unbridged_contacts_between_the_films_cations": ["Al17–La35 at 3.62 Å"], "unpaired_electrons_tried_in_either_method": [0, 2], "starts": {"HSE06": 1, "r²SCAN": 20}, "largest_force_ev_per_angstrom": 0.034, "relaxed_positions_of_atoms_that_moved_over_0.15_angstrom": {"Al17": [8.52, 10.13, 0.15], "O77": [9.67, 0.31, 0.35]}}, {"charge": "−1", "unpaired_electrons": 1, "carriers": "on or beside the defect", "formation_energy_in_hse06_ev": 11.16, "formation_energy_in_r2scan_ev": 10.62, "correction_included_in_hse06_ev": 0.14, "shortest_new_or_shortened_unbridged_contacts_between_the_films_cations": ["Al17–La35 at 3.60 Å", "Al4–La35 at 3.72 Å"], "atoms_with_most_spin": [{"atom": "La35", "spin": 0.23, "from_where_the_vacancy_was_made_angstrom": 2.6, "bonds": "O at 2.36, O at 2.38, O at 2.46, O at 2.48, O at 2.54, Al at 3.60, Al at 3.72 Å"}, {"atom": "Al4", "spin": 0.12, "from_where_the_vacancy_was_made_angstrom": 1.8, "bonds": "O at 1.81, O at 1.83, O at 1.83, La at 3.72 Å"}, {"atom": "O54", "spin": 0.11, "from_where_the_vacancy_was_made_angstrom": 3.2, "bonds": "Al at 1.77, Al at 1.83, La at 2.54 Å"}, {"atom": "La41", "spin": 0.1, "from_where_the_vacancy_was_made_angstrom": 5.2, "bonds": "O at 2.31, O at 2.42, O at 2.44, O at 2.51, O at 2.57, O at 2.59, O at 2.65 Å"}], "unpaired_electrons_tried_in_either_method": [1], "starts": {"HSE06": 1, "r²SCAN": 20}, "largest_force_ev_per_angstrom": 0.039, "relaxed_positions_of_atoms_that_moved_over_0.15_angstrom": {"Al17": [8.53, 10.12, 0.18], "O47": [1.7, 4.43, 1.52], "O54": [5.47, 7.46, 1.8], "O63": [4.69, 9.49, 5.71], "O71": [7.02, 4.93, 1.28], "O77": [9.7, 0.31, 0.34]}}, {"charge": "−2", "unpaired_electrons": 0, "carriers": "on or beside the defect", "lowest_of_the_charges_tried_at_fermi_levels": "above 4.70 eV", "formation_energy_in_hse06_ev": 15.84, "formation_energy_in_r2scan_ev": 14.63, "correction_included_in_hse06_ev": 0.52, "O_atoms_that_moved_over_1.2_angstrom_and_may_have_moved_the_defect": 2, "shortest_new_or_shortened_unbridged_contacts_between_the_films_cations": ["Al17–La35 at 3.49 Å", "Al4–La35 at 3.55 Å"], "unpaired_electrons_tried_in_either_method": [0], "starts": {"HSE06": 1, "r²SCAN": 19}, "largest_force_ev_per_angstrom": 0.04, "relaxed_positions_of_atoms_that_moved_over_0.15_angstrom": {"Al4": [5.97, 8.95, 1.32], "Al8": [7.58, 5.76, 12.11], "Al16": [6.99, 6.15, 2.2], "Al17": [8.65, 10.15, 0.2], "Al18": [2.9, 0.81, 1.0], "La22": [3.3, 6.45, 1.98], "La28": [5.1, 0.14, 10.42], "La31": [3.4, 9.57, 3.76], "La32": [6.22, -0.05, 6.63], "La33": [9.1, 0.6, 9.0], "La34": [5.96, 2.75, 1.11], "La36": [10.54, 3.18, 11.34], "La40": [2.19, 3.17, 2.94], "O45": [4.38, 4.34, 11.47], "O47": [1.41, 5.1, 1.87], "O54": [5.69, 7.22, 1.78], "O56": [6.33, 1.97, 11.24], "O62": [2.69, 0.54, 2.73], "O64": [1.87, 10.76, 0.42], "O65": [2.66, 9.27, 9.82], "O70": [2.12, 2.39, 0.7], "O71": [7.18, 4.68, 1.22], "O72": [7.89, 1.67, 2.33], "O75": [1.9, 8.33, 2.37], "O80": [9.72, 5.13, -0.42], "O85": [10.43, 9.75, 9.22], "O88": [-0.12, 1.59, 10.37], "O90": [1.57, 9.71, 5.18], "O91": [8.74, 2.93, 9.83], "O94": [4.31, 12.35, 0.33], "O99": [0.73, 4.72, 10.72], "O101": [8.44, 6.83, 1.44], "O102": [3.69, 7.13, 4.3]}}]}